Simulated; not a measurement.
{"formula": "HgGa2Se4", "space_group": "I-4", "property": "the gap in a hybrid that is tuned to an exact condition in this crystal", "method": {"name": "an optimally tuned hybrid, starting from the crystal as relaxed in r²SCAN+rVV10", "program": "Our DFT code; Quantum ESPRESSO 7.5 and the patched development version 8.0dev_s227 for the tuning; Wannier90 4.0.3", "run_in": "an optimally tuned hybrid with spin–orbit coupling", "in_general": "It is a PBE-based variant of Wing et al.'s hybrid (arXiv:2012.03278). Exact exchange has a share 1/ε∞ at long range. At short range it is tuned until removing an electron from a valence Wannier function costs its level's depth. Elements beyond Ni bring spin–orbit coupling. On 16 simple solids' measured cells, ours missed measured gaps by 0.13 eV on average, 0.4 at worst, allowing for omitted zero-point motion. Quantum ESPRESSO gives the energies, Wannier90 the function, pydefect the images' term and our DFT code the bands. Our own scripts find the share and the function's level and spread, and take spin–orbit coupling and off-mesh edges from a simpler hybrid.", "caveats": ["With r²SCAN's permittivity in place of a hybrid's, this version's gaps lay 0.1 eV under the published method's on average in 16 solids, and 0.3 eV under at most."]}, "notes": ["The crystal as relaxed in r²SCAN+rVV10 was calculated, with no atom moved, in a hybrid based on PBE whose share of exact exchange changes smoothly with the distance between electrons, from one value to another, and is half-way at 1.3 Å. That distance, set by a range parameter of 0.2 per bohr, is held fixed. Quantum ESPRESSO and Wannier90 tuned the share, and our DFT code gave the bands.", "None of the solids behind this hybrid's stated error has an element beyond Ba, so its error here may be larger."], "values": {"band_gap_by_the_optimally_tuned_hybrid_in_eV": 2.01, "excess_of_the_least_direct_gap_over_the_band_gap_by_the_optimally_tuned_hybrid_in_eV": 0, "tuned_share_of_exact_exchange_at_short_range_in_%": 28.2, "spread_of_the_Wannier_function_that_it's_tuned_on_in_Å²": 2.85}, "structure": {"cell": {"a": 5.756, "c": 10.782}, "sites": [["Hg", "2a", 0, 0, 0], ["Ga", "2b", 0, 0, 0.5], ["Ga", "2c", 0, 0.5, 0.25], ["Se", "8g", 0.2227, 0.24, 0.64]], "relaxed_in": "r²SCAN+rVV10", "starting_structure": "a calculated one from the Materials Project"}, "notes_on_the_results": {"notes": ["At long range the share is 13.2%, the inverse of the electronic permittivity, which by perturbation theory in r²SCAN is 7.60, the mean of the principal values 7.37, 7.72 and 7.72.", "The share at short range was tuned on a Wannier function of the topmost isolated valence bands (17 per formula unit). Of the functions nearest to Se, which make up 95% of the levels near the valence top, it had the highest mean level in a first trial. Its centre is at Se, and its spread is 2.85 Å².", "In exact theory, taking an electron out of the highest filled level costs just that level's depth. A solid's bands are too spread out to show whether a hybrid obeys this, so it is asked of the function. In a cell of 35 atoms, with 0.28 eV added for the hole's periodic images, taking the electron out cost 0.06 eV more than the depth at a share of 25%, and 0.01 eV less than the depth at a share of 29%. A straight line through those gives the tuned share, 28.2%. An error of a tenth in the images' term would move that by 1.5 points.", "Band gap in the tuned hybrid, with spin–orbit coupling: 2.01 eV, direct, at Γ. Without the coupling the band gap is 2.16 eV."]}, "run_times": {"this_calculation": ["Our DFT code, r²SCAN DFPT permittivity and Born charges with their ground state (7 atoms, 128 k-points, 128-point k-mesh for the density and further k-points of its own for the field's response): 26 s on 16 vCPUs (AMD EPYC).", "pydefect, image-charge correction: 2 s on 4 vCPUs (Intel Xeon).", "Our DFT code, PBE-based global hybrid single point with band energies (7 atoms, 5×5×5 k-mesh, bands at 2 k-points): 1.8 min on 16 vCPUs (Intel Xeon).", "Our DFT code, range-separated hybrid single point (7 atoms, 5×5×5 k-mesh): 42 s on 16 vCPUs (Intel Xeon).", "Our DFT code, r²SCAN+SOC single point with band energies (7 atoms, 32 k-points, with a search for the band edges over many further k-points): 10 s on 16 vCPUs (AMD EPYC).", "Our DFT code, PBE-based global hybrid+SOC single point (7 atoms, 5×5×5 k-mesh): 7.7 min on 16 vCPUs (Intel Xeon)."]}}